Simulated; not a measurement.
{"formula": "HfPtSn", "space_group": "F-43m", "property": "second-order optical susceptibility", "method": {"name": "r²SCAN perturbation theory to third order, for the electrons at low frequency with the ions held", "program": "The DFT code, with our own scripts for the figures over directions", "known_error": "In our tests on CdTe, ZnGeP₂, GaAs and ZnO, whose gaps in r²SCAN are under 1.5 eV, the largest entries were 1.2, 1.2, 1.35 and 3.2 times those measured with infrared light (ZnO's by Zu et al., arXiv:2304.14532), and a smaller entry was far rougher."}, "notes": ["The response has local fields but no excitons, and keeps r²SCAN's own gap, which is about 1.1 eV on its k-mesh, though a mesh can miss the band edges.", "d is half of χ⁽²⁾, in Voigt's notation with x, y and z along a, b and c. Symmetry, and Kleinman's at low frequency, gives the entries that aren't listed, and all change sign in the inverted crystal.", "A powder's d is Kurtz and Perry's root mean square over orientations, which ignores phase matching. The largest d is a size, without its sign.", "A direction in square brackets is a lattice vector's.", "The values leave out spin–orbit coupling.", "The remaining notes are on the crystal's structure and ground state.", "In an intermetallic compound, boride, carbide or silicide of a transition metal, the gap in r²SCAN can be too wide as well as too narrow.", "With spin–orbit coupling a gap in r²SCAN is usually too narrow, so it needn't be nearer the real one than the gap without."], "structure": {"cell": {"a": 6.344}, "sites": [["Hf", "4a", 0, 0, 0], ["Pt", "4c", 0.25, 0.25, 0.25], ["Sn", "4b", 0.5, 0.5, 0.5]], "relaxed_in": "r²SCAN", "starting_structure": "a calculated one from the Open Quantum Materials Database"}, "values": {"powder_d_pm_per_V": 58.2, "largest_d_with_pump_and_harmonic_polarised_alike_pm_per_V": 79.4, "light_polarised_for_that_d": "along [111]", "d_pm_per_V": {"d14": -68.8}, "refractive_index": 3.835, "miller_ratio_pm_per_V": 0.023}, "ground_state": {"method": "r²SCAN", "program": "dft", "energy_above_hull_meV_per_atom": 0, "magnetic_order": "none"}, "notes_on_the_results": {"notes": ["Miller's ratio is the powder's d over the cube of the mean linear susceptibility. The run bounds its own numerical error at 0.07 pm/V in an entry of d."]}, "run_times": {"this_property": ["r²SCAN DFPT Raman tensors and χ⁽²⁾ with their ground state (3 atoms, 5×5×5 k-mesh, 8×8×8 k-mesh for the density and further k-points of its own for the field's response): 24 s on 16 vCPUs (AMD EPYC)."]}}